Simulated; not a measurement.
{"formula": "BaYCuSe3", "space_group": "Cmcm", "property": "point defect", "of": {"defect": "Cu vacancy"}, "method": {"name": "HSE06 supercell at one k-point, with the atoms held where r²SCAN+rVV10 left them after a search in PBEsol, and corrected for its size", "program": "VASP 6.6.1, with our DFT code for the band gap and the permittivities, and pydefect 0.10.1 for the correction"}, "notes": ["Charges from +1 to −1 were calculated, in a supercell of 60 atoms whose images lie 10.6 Å apart. There, at one mean-value k-point, away from Γ, VASP relaxed seven defect structures with PBEsol, and then, with r²SCAN+rVV10, the best at each charge that the defect held. A relaxation stops, often at its first step in the second functional, once it is predicted to gain under 4 meV more in the first or 8 meV in the second, and that gain is counted. One that runs out of steps may have up to 50 meV left. The size correction (after Kumagai and Oba) uses a static permittivity of 12.4 to 15.9 by axis.", "A shallow level's depth isn't the hybrid's own, since the model takes its mass and permittivity from the study in r²SCAN.", "The remaining notes are on the crystal's structure and ground state.", "r²SCAN+rVV10 puts Cu's and Ag's filled d levels too high, so such a compound's gap is typically 0.6 to 1.1 eV too narrow, and can close."], "caution": "Some of these results are doubtful; see the notes after them.", "structure": {"cell": {"a": 4.148, "b": 13.908, "c": 10.591}, "sites": [["Ba", "4c", 0, 0.2538, 0.25], ["Y", "4a", 0, 0, 0], ["Cu", "4c", 0, 0.533, 0.25], ["Se", "4c", 0, 0.9321, 0.25], ["Se", "8f", 0, 0.3648, 0.5616]], "relaxed_in": "r²SCAN+rVV10", "starting_structure": "a calculated one from the Materials Project"}, "values": {"host_band_gap_eV": 1.78, "stable_charges": [0, -1], "transition_levels": [{"charges": "0/-1", "above_valence_band_eV": 0.04, "below_conduction_band_eV": 1.74, "kind": "shallow acceptor"}]}, "ground_state": {"method": "r²SCAN+rVV10", "program": "our DFT code", "energy_above_hull_meV_per_atom": 0, "magnetic_order": "none"}, "notes_on_the_results": {"notes": ["VASP then ran HSE06 on three of the defect's structures and on the perfect cell, with the atoms held. Those are the states that were stable in r²SCAN or might become so, and the hybrid hasn't tested any other charge. The valence-band top is the perfect cell's highest level, moved by r²SCAN's step from its k-point to the true top, and the gap of 1.8 eV is HSE06's by our DFT code.", "As the Fermi level rises through the gap, the defect's charge goes from 0 to −1. (0/−1) is shallow: no deeper state of its hole was found, and a hydrogen-like model with a calculated band mass of 0.59 free-electron masses binds it by roughly 0.04 eV. No positive state was found to be stable in the gap (though the crossing (+1/−1) lies only 0.12 eV inside the valence band).", "Counting from the valence-band top, the study from r²SCAN+rVV10's energies, in the same gap, has (0/−1) shallow, about 0.04 eV from the valence-band top by a hydrogen-like model.", "At a charge of −1, its 4 nearest Se (at first 2.45 to 2.50 Å away) move about 0.1 Å outwards.", "In HSE06 some of the charge is in a band at a charge of 0, so that state is left out.", "These further numbers aren't settled. A state at a charge of 0 isn't counted, since some of the charge is in a band. If it is counted, then by HSE06's own states, at +1, 0 and −1, (0/−1) lies 0.00 eV above the valence-band top. The energy of so spread a hole depends on the cell. At its one k-point, the perfect crystal's highest filled level lies 0.19 eV below the valence-band top, and the hole gains up to 0.09 eV by exchange with itself."], "on_the_method": {"known_error": "This sort of defect wasn't checked systematically, but donors' levels deeper than 0.1 eV were 0.3 eV from measured ones on average, and anion vacancies' 0.5 eV."}}, "run_times": {"this_property": ["Our DFT code, r²SCAN single point, 2 runs (12 atoms): 16 s (144 k-points) and 19 s (48 k-points) on 4 vCPUs (AMD EPYC).", "Our DFT code, r²SCAN single point with band energies, 2 runs (12 atoms, 48 k-points): 17 s (bands at 8 k-points) and 29 s (bands at 52 k-points) on 4 vCPUs (AMD EPYC).", "Our DFT code, HSE06 single point with band energies (12 atoms, 81 k-points, bands at 2 k-points): 4.0 min on 16 vCPUs (AMD EPYC).", "Our DFT code, r²SCAN single point with band energies (12 atoms, 96 k-points, bands at 4 k-points): 18 s on 4 vCPUs (AMD EPYC).", "Our DFT code, r²SCAN DFPT Γ-point phonons, permittivity and Born charges with their ground state (12 atoms, 96 k-points, further k-points of its own for the field's response): 79 s on 16 vCPUs (AMD EPYC).", "pydefect, finite-size charge corrections, 9 runs: 2 to 4 s each on 4 vCPUs (AMD EPYC), summing to 26 s.", "Its runs, timed or not, include those on the perfect crystal, and the semilocal search for the defect's structures."]}}